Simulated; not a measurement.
{"formula": "La4Ni3Au", "space_group": "Pmm2", "property": "optical response and colour of a metal", "method": {"name": "r²SCAN", "program": "dft", "known_error": "In our tests on 21 metals, its reflectance near 633 nm missed the measured one by 4 percentage points in the median, but by 19 to 28 in copper, TiN and AuAl₂, and in an earlier test by 38 in VN."}, "notes": ["The spectrum is that of independent particles, without local fields or spin–orbit coupling. The free electrons' damping isn't calculated, but taken as 0.1 eV. The transitions between bands are smeared by 0.1 eV, and their lifetimes, which would smooth peaks and dips, are left out.", "A reflectance is a flat surface's at normal incidence, and the colour is that of its mirror reflection in daylight. They and ε are means over polarisations. The film is free-standing and has that mean ε, and the sunlight is AM1.5G. The sphere is far smaller than the wavelength, and a value for a range is a mean over photon energy.", "r²SCAN misplaces the f levels of La, so the transitions from or to them are unreliable.", "The lowest plasmon is taken as the first energy at which ε₁ rises through zero with an ε₂ under 2, or under 5 if that zero is sharp. The strongest peak of energy loss can lie far higher. Over 8 eV ε₁ often grazes zero, so the plasmon can be many eV wide, and another zero could have counted. Its energy hasn't been tested against measurement."], "values": {"unscreened_plasma_energy_of_free_electrons_eV": 4.0, "least_unscreened_plasma_energy_over_polarisations_eV": 3.28, "polarisation_of_plasmon_and_onset": "along b", "lowest_plasmon_eV": 11.47, "interband_onset_eV": null, "reflectance_percent": {"450 nm": 53, "550 nm": 54, "633 nm": 56, "650 nm": 57}, "permittivity_at_633_nm": {"ε1": -2.0, "ε2": 20}, "interband_ε2": {"0.5 eV": 60, "0.75 eV": 32, "1 eV": 24, "1.25 eV": 22, "1.5 eV": 22, "2 eV": 20, "3 eV": 13, "5 eV": 5.1}, "plasmonic_quality_−ε1/ε2_at_633_nm": 0.1, "colour_CIELAB": {"L*": 79, "a*": 1, "b*": 2, "C*": 2}, "sunlight_absorbed_by_an_opaque_piece_percent": 41, "daylight_through_a_10_nm_film_percent": 24, "width_of_hyperbolic_range_eV": 0.0, "absorption_of_a_small_sphere_in_water_um2_per_um3": {"400 to 700 nm": 17, "700 to 1350 nm": 6.0}, "mean_interband_ε2_from_800_to_2500_nm": 29}, "structure": {"cell": {"a": 3.966, "b": 4.622, "c": 10.488}, "sites": [["La", "1a", 0, 0, 0], ["La", "1b", 0, 0.5, 0.2922], ["La", "1c", 0.5, 0, 0.4956], ["La", "1d", 0.5, 0.5, 0.7551], ["Ni", "1a", 0, 0, 0.6992], ["Ni", "1b", 0, 0.5, 0.5612], ["Ni", "1c", 0.5, 0, 0.22], ["Au", "1d", 0.5, 0.5, 0.0623]], "relaxed_in": "r²SCAN", "starting_structure": "a calculated one from the Alexandria database"}, "ground_state": {"method": "r²SCAN", "program": "dft", "energy_above_hull_meV_per_atom": 22, "magnetic_order": "none"}, "notes_on_the_results": {"notes": ["The free electrons' plasma energy is 4.00 eV (4.1 along a, 4.5 along b and 3.3 along c). The plasmon is given for light polarised along b, where the crystal conducts best. With the transitions between bands, the lowest plasmon lies at 11.47 eV, where that polarisation's ε₁ rises through zero and ε₂, with the free electrons' part, is 0.73.", "For light polarised along b, the ε₂ of the transitions between bands is already over 1 at 0.3 eV, the lowest energy that is looked at, so no onset is given. A clear window, in which it stays under 1 just above the plasmon, is looked for only where the plasmon lies under 5 eV.", "At 633 nm, by axis, ε is −5.7 + 19i along a, −2.7 + 15i along b and 2.3 + 26i along c. Depending on the polarisation, it reflects 60% along a, 53% along b and 57% along c, a contrast of 6 points by the unrounded values.", "The absorption of a small sphere of it in water has no strong, clear peak between 0.5 and 5 eV, but rises to 103 μm² per μm³ by 5 eV. The sphere's plasmon needs ε₁ near −3.5 and a small ε₂.", "From 1.18 eV to 2.07 eV, ε₁ is negative for one polarisation and positive for another. But to count as hyperbolic it has to be larger in size than ε₂ in both, and no such range is 0.05 eV wide. Within that stretch it comes nearest at 1.40 eV, where ε is −0.53 + 27i along a, −4.4 + 17i along b and 5.6 + 23i along c."]}, "run_times": {"this_property": ["r²SCAN single point with independent-particle optics (8 atoms, 336 k-points, 117 empty bands): 81 min on 4 vCPUs (AMD EPYC)."]}}